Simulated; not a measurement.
{"formula": "BaCrTeO6", "space_group": "C2", "property": "electronic permittivity and Born charges", "method": {"name": "HSE06 perturbation theory, with the ions held, on the structure from r²SCAN, in its magnetic order and averaged over that order's domains", "program": "dft", "known_error": "In our tests of HSE06 on 15 magnetic insulators, beside four in which it gave no value or didn't finish, the electronic permittivity was typically 6% from the measured one, and no crystal's mean error was much over 10%, except in two compounds of Eu, whose values were 20 and 51% too high."}, "notes": ["The indices and the reflectance, at normal incidence, hold well below the gap and above the vibrations, and the polarisability is by Clausius and Mossotti's relation. A single permittivity is a mean over directions, and the single index and the reflectance follow from the mean electronic permittivity. The principal indices are listed lowest first, and the birefringence is their spread.", "Tensors have x along a and y in the plane of a and b, and a Born tensor is that of the atom at its site's listed position, with a row for each direction of the field. An element's sites are numbered in the structure's order.", "The structure's stability wasn't tested in HSE06.", "The values leave out spin–orbit coupling.", "The remaining notes are on the crystal's structure and ground state.", "r²SCAN can choose the wrong magnetic order, or give one to a crystal that really has none."], "caution": "Some of these results are doubtful; see the notes after them.", "values": {"electronic_permittivity": 3.71, "refractive_index": 1.93, "principal_refractive_indices": [1.748, 1.991, 2.031], "birefringence": 0.283, "reflectance_below_the_gap": 0.1, "electronic_polarisability_Å3_per_formula_unit": 15.1, "electronic_permittivity_tensor": [[4.11, 0, 0.14], [0, 3.96, 0], [0.14, 0, 3.07]], "born_charges_e": [{"site": "Ba", "mean": 2.92, "tensor": [[2.52, 0, 0.18], [0, 2.53, 0], [0.03, 0, 3.7]]}, {"site": "Cr", "mean": 3.99, "tensor": [[5.14, 0, 0.42], [0, 4.4, 0], [0.28, 0, 2.41]]}, {"site": "Te", "mean": 4.88, "tensor": [[6.26, 0, -0.59], [0, 5.82, 0], [0.28, 0, 2.57]]}, {"site": "O1", "mean": -1.95, "tensor": [[-1.65, 0.37, -0.44], [0.19, -2.77, 0.28], [-0.53, 0.14, -1.44]]}, {"site": "O2", "mean": -1.93, "tensor": [[-2.74, 0.38, 0.59], [0.18, -1.58, 0.27], [0.32, 0.37, -1.45]]}, {"site": "O3", "mean": -2.02, "tensor": [[-2.57, -0.74, -0.15], [-0.95, -2.02, -0.63], [-0.08, -0.57, -1.46]]}]}, "structure": {"cell": {"a": 5.215, "b": 8.814, "c": 5.781, "beta": 91.28}, "sites": [["Ba", "2a", 0, 0, 0], ["Cr", "2b", 0, 0.6728, 0.5], ["Te", "2b", 0, 0.3308, 0.5], ["O", "4c", 0.1094, 0.4986, 0.6883], ["O", "4c", 0.1949, 0.1919, 0.6893], ["O", "4c", 0.1955, 0.7982, 0.6893]], "relaxed_in": "r²SCAN", "starting_structure": "a calculated one from the Alexandria database"}, "ground_state": {"method": "r²SCAN", "program": "dft", "energy_above_hull_meV_per_atom": 30, "magnetic_order": "antiferromagnetic"}, "notes_on_the_results": {"notes": ["Where the gap without exact exchange is narrow or closed, as it is here, HSE06's electronic permittivity can be far off.", "The remaining notes are on the crystal's structure and ground state.", "Without a U, the gap in r²SCAN of a compound with moments on an open d shell can be several times too narrow."]}, "run_times": {"this_property": ["HSE06 single point (18 atoms, 45 k-points, spin-polarised): 83 s on 16 vCPUs (AMD EPYC).", "HSE06 DFPT permittivity and Born charges with their ground state (18 atoms, 45 k-points, further k-points of its own for the field's response, spin-polarised): 14 min on 32 vCPUs (Intel Xeon).", "Together these used 7.8 vCPU-hours."]}}